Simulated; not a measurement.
{"formula": "C12H16CoN2O8", "space_group": "Imm2", "property": "magnetic ordering temperature, exchange couplings and magnons", "method": {"name": "r²SCAN+rVV10 fit to collinear orders' energies, with a classical Monte Carlo", "program": "The DFT code and UppASD 6.0.2", "known_error": "On insulators in our tests, it came within a quarter of the measured ordering temperature for 8 of 17, and was mostly too high."}, "notes": ["Those differ slightly, which adds to the error of any difference between the runs, and can by itself fail a check.", "The Curie–Weiss temperature is much rougher than an ordering temperature, and can have the wrong sign where couplings compete.", "A coupling's neighbours are the number of such pairs that an atom of its first site has, on average.", "With the same couplings, quantum spins S would have mean-field and Curie–Weiss temperatures (S + 1)/S times as large as these classical ones.", "The remaining notes are on the crystal's structure and ground state.", "Without a U, the gap in r²SCAN+rVV10 of a compound with moments on an open d shell can be several times too narrow.", "r²SCAN+rVV10 can choose the wrong magnetic order, or give one to a crystal that really has none."], "caution": "Some of these results are doubtful; see the notes after them.", "values": {"neel_temperature_K": null, "mean_field_temperature_K": 11, "curie_weiss_temperature_K": -11, "model_keeps_the_order": true, "magnon_bandwidth_meV": 2.0, "fastest_magnon_speed_km_per_s": 2.1, "mean_spins_with_what_they_induce_μB": {"Co": 3.0}, "chief_couplings": [{"pair": "Co–Co", "distance_Å": 7.11, "neighbours": 2, "spins": "opposed", "J_meV": -1.47}]}, "structure": {"cell": {"a": 9.365, "b": 10.174, "c": 7.109}, "sites": [["N", "2a", 0, 0, -0.012], ["N", "2a", 0, 0, 0.381], ["H", "4c", 0.2205, 0, 0.0072], ["H", "4c", 0.2215, 0, 0.3593], ["H", "4d", 0, 0.2572, 0.3971], ["H", "4d", 0, 0.3777, 0.695], ["H", "8e", 0.1454, 0.2106, 0.7952], ["H", "8e", 0.2378, 0.1594, 0.6172], ["Co", "2a", 0, 0, 0.6846], ["C", "4c", 0.1217, 0, 0.0866], ["C", "4c", 0.1219, 0, 0.2818], ["C", "4d", 0, 0.3509, 0.0479], ["C", "4d", 0, 0.3637, 0.3955], ["C", "4d", 0, 0.4313, 0.2251], ["C", "4d", 0, 0.4318, 0.5644], ["O", "8e", 0.1192, 0.3181, 0.9801], ["O", "8e", 0.1518, 0.1443, 0.6949]], "relaxed_in": "r²SCAN+rVV10", "starting_structure": "a measured one from the Crystallography Open Database"}, "ground_state": {"method": "r²SCAN+rVV10", "program": "dft", "energy_above_hull_meV_per_atom": 151, "magnetic_order": "antiferromagnetic"}, "notes_on_the_results": {"notes": ["The couplings are from the energies of collinear orders, with the relaxed crystal held. 8 runs were made, in cells of up to 78 atoms. The k-meshes have 16 points. The order's distortion, which is averaged out of the structure, is left out of these runs too. It lowers the calculated order, so the model can understate that order's stability and its ordering temperature.", "They are fitted to E = −Σ J e·e over pairs of unit vectors, so a positive J favours parallel spins. There are 3 couplings, out to 9.4 Å, which take in those of longer bonds. Of the couplings, 2 are too small to tell from none, and taken as none. The fit misses the energies by 0.06 meV per spin, where those energies span 3.0 meV per spin. So large a misfit could hide weak couplings that matter, so the results are rough.", "All of one atom's couplings add up to: Co +2.93 meV. In such a sum each counts as positive where it favours this order. In the model, parallel spins lie 2.9 meV per spin above this order, with the structure held.", "In the model this order is stable against every small turn, so no spiral, canting or other order lies lower.", "In a classical Monte Carlo (UppASD) it orders at 0.38 K, against 11 K in mean field. Its couplings of over a twentieth of the strongest join the spins only into chains. The Monte Carlo's figure then rests on what little holds the order together, and on the shape of the sample that was simulated, so it isn't given as a value. Whether and where the real crystal orders would also depend on quantum fluctuations and on the anisotropy, which is left out.", "The magnons are from linear spin-wave theory without anisotropy. The long waves' speed in the slowest direction couldn't be settled.", "The remaining notes are on the crystal's structure and ground state.", "In its magnetic order, a distortion strains the crystal by up to 0.4% and shifts atoms by up to 0.01 Å, which is averaged out in the structure that is given."]}, "run_times": {"this_property": ["r²SCAN+rVV10 single point, 2 runs (78 atoms, 16 k-points, spin-polarised): 28 to 34 s each on 16 vCPUs (AMD EPYC).", "r²SCAN+rVV10 single point, 6 runs (78 atoms, 16 k-points, spin-polarised): 38 to 86 s each on 16 vCPUs (AMD EPYC), summing to 5.6 min.", "UppASD, classical Heisenberg Monte Carlo temperature scan with the model's ground state and spin waves (2 spins and 2 couplings per cell, supercells of some thousands of spins): 17 s on 16 vCPUs (Intel Xeon).", "Together these used 1.8 vCPU-hours."]}}